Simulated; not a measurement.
{"formula": "YPdAu2", "space_group": "Fmmm", "property": "electric field gradients and quadrupole couplings", "method": {"name": "r²SCAN", "program": "our DFT code", "known_error": "These runs use's own PAW data, which differ from the ground state's."}, "notes": ["The gradients are for atoms at rest. Vzz is the tensor's principal value of largest size. A coupling is the size of eQVzz/h, for the isotope's tabulated quadrupole moment Q (Stone, IAEA, INDC(NDS)-0833, 2021).", "Spin–orbit coupling is left out, which can move the gradients at and beside Au. In our tests it moved some heavy elements' by next to nothing, and Bi's in Bi₂Se₃ by over half."], "caution": "Some of these results are doubtful; see the notes after them.", "values": {"sites": {"Y": {"Vzz_1e21_V_per_m2": 2.69, "asymmetry": 0.03}, "Pd": {"Vzz_1e21_V_per_m2": 12.5, "asymmetry": 0.95, "isotope": "105Pd", "quadrupole_coupling_size_MHz": 199, "highest_NQR_line_MHz": 53.1}, "Au": {"Vzz_1e21_V_per_m2": -7.96, "asymmetry": 0.4, "Vzz_axis": "along a (towards a neighbouring Au)", "isotope": "197Au", "quadrupole_coupling_size_MHz": 105, "highest_NQR_line_MHz": 54.0}}}, "structure": {"cell": {"a": 5.656, "b": 6.074, "c": 8.753}, "sites": [["Y", "4a", 0, 0, 0], ["Pd", "4b", 0, 0, 0.5], ["Au", "8f", 0.25, 0.25, 0.25]], "relaxed_in": "r²SCAN", "starting_structure": "a calculated one from the Alexandria database"}, "ground_state": {"method": "r²SCAN", "program": "our DFT code", "energy_above_hull_meV_per_atom": 27, "magnetic_order": "none"}, "notes_on_the_results": {"notes": ["By Löwdin's projections in our DFT code, Au's d orbitals hold 9.65 electrons, and dxy + dx²−y² − (dxz + dyz)/2 − dz² is +0.02, with z along the axis of Vzz. These counts move charge from anions to cations, so they compare only between sites with like neighbours, and to about 0.03 electron. A positive imbalance makes Vzz more positive, but uneven p orbitals, which aren't counted, often outweigh it.", "The gradient at Pd is what is left of large parts that cancel. In our repeats of gradients over 0.3 × 10²¹ V/m² that passed our other checks, our DFT code's and VASP's sizes differed by over a quarter at 3 of 36 sites of Pd.", "The gradient at Au is less sure than the known error says. Those of linear gold(I) were 11 to 38% too small, and those of square-planar gold(III) up to 1.9 mm/s off, most of all where the measured one is near zero.", "At Y and Pd, a coarser mesh of k-points may change the gradient by up to a quarter, or by 0.04 × 10²¹ V/m² where it is small.", "Where the asymmetry is near 1, Vzz's sign and axis say little."]}, "run_times": {"this_property": ["Our DFT code, r²SCAN single point with electric field gradients (4 atoms, 16,000 k-points): 3.8 min on 16 vCPUs (Intel Xeon).", "Our DFT code, r²SCAN single point with electric field gradients on a coarser k-mesh as a check (4 atoms, 5,400 k-points): 1.8 min on 4 vCPUs (Intel Xeon).", "Our DFT code, r²SCAN single point (4 atoms, 3,072 k-points): 60 s on 4 vCPUs (Intel Xeon).", "Together these used 71 vCPU-minutes."]}}